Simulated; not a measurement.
{"material": "amorphous Zr₅₄Si₃₅Hf₁₁ oxide", "nominal_atomic_percent": {"Hf": 3.67, "O": 66.67, "Si": 11.67, "Zr": 18.0}, "how_its_cells_were_made": "The learned potential PET-MAD-S 1.6 cooled 6 melts of about 100 atoms (starting temperature 3700 to 4400 K) at 81 to 96 K/ps, with its pressure corrected to DFT's, to 45% of their starting temperature, and then to 300 K in a few ps. VASP, in r²SCAN+rVV10 without spin, then relaxed each glass's atoms and volume at 0 K. Springs kept the hot anions from pairing. So fast a quench leaves more disorder than a real glass has, and the composition may really crystallise or unmix.", "cell": "Number 6 of 6. One cell's values scatter about the glass's.", "atoms_in_the_cell": {"Hf": 4, "O": 66, "Si": 11, "Zr": 18}, "structure": {"method": "A learned potential's quench, last relaxed in r²SCAN+rVV10 by our DFT code.", "cubic_cell_side_angstrom": 10.842, "positions_angstrom": {"Hf": [[1.48, 1.74, 1.66], [10.21, 6.28, 5.83], [5.31, 0.04, 6.96], [3.15, 2.37, 6.47]], "O": [[8.81, 10.61, 10.58], [5.1, 5.96, 2.89], [4.11, 6.96, 5.24], [0.37, 9.52, 0.36], [1.42, 6.52, 9.28], [9.97, 2.53, 8.1], [7.42, 5.32, 0.79], [9.74, 6.49, 1.06], [7.71, 7.48, 2.41], [1.44, 6.26, 5.96], [7.67, 2.59, 10.73], [10.68, 3.6, 5.23], [5.64, 7.7, 9.0], [1.31, 10.74, 2.68], [2.81, 8.63, 10.23], [2.54, 8.58, 3.57], [7.54, 3.46, 7.2], [3.43, 4.4, 6.29], [10.55, 0.93, 5.44], [4.82, 2.1, 7.6], [6.65, 7.83, 5.03], [10.76, 8.39, 2.65], [3.42, 1.49, 2.43], [5.49, 1.34, 10.4], [1.34, 6.65, 1.68], [2.02, 2.06, 4.82], [10.84, 1.36, 0.28], [6.32, 3.99, 4.85], [8.28, 2.3, 4.4], [8.56, 5.05, 5.3], [0.12, 8.33, 5.45], [2.51, 1.32, 10.59], [5.47, 7.35, 0.81], [6.03, 9.74, 10.82], [0.18, 0.06, 9.04], [7.04, 0.43, 5.37], [8.92, 9.77, 4.23], [7.79, 7.75, 10.57], [10.83, 2.26, 3.15], [3.35, 5.35, 10.77], [5.72, 4.41, 9.75], [8.87, 4.56, 9.67], [2.26, 3.36, 8.17], [1.78, 10.16, 5.35], [1.78, 1.09, 7.43], [10.32, 5.89, 3.62], [7.59, 0.6, 2.44], [0.43, 3.9, 9.79], [3.37, 7.01, 7.85], [5.13, 9.67, 3.45], [4.14, 0.82, 5.48], [9.24, 3.8, 1.61], [1.62, 3.67, 1.44], [7.16, 1.01, 7.99], [5.14, 3.43, 1.53], [8.91, 7.37, 6.72], [1.58, 8.74, 7.76], [5.69, 1.79, 3.53], [6.59, 9.29, 7.18], [3.46, 9.97, 1.45], [10.6, 5.11, 7.57], [9.31, 10.42, 7.04], [6.16, 5.7, 6.66], [3.76, 3.65, 3.76], [4.19, 10.47, 8.54], [4.16, 9.19, 6.26]], "Si": [[8.34, 4.0, 0.29], [7.18, 4.59, 6.07], [10.4, 10.71, 10.54], [10.06, 4.06, 8.69], [2.35, 7.84, 8.91], [6.2, 8.15, 10.41], [4.54, 2.65, 2.79], [8.14, 6.84, 1.01], [0.46, 2.19, 4.73], [10.69, 6.83, 2.35], [7.14, 1.19, 3.9]], "Zr": [[1.5, 5.19, 0.24], [3.43, 10.59, 3.77], [4.66, 5.09, 4.73], [6.19, 2.73, 8.93], [1.88, 8.84, 1.5], [2.45, 8.14, 5.63], [0.54, 10.36, 7.07], [9.39, 3.84, 3.62], [5.39, 7.62, 6.96], [8.54, 1.5, 6.7], [5.86, 7.83, 3.2], [10.84, 9.83, 4.06], [7.21, 0.59, 0.5], [4.05, 10.71, 10.44], [5.16, 5.24, 0.68], [8.15, 9.02, 5.91], [1.17, 1.94, 9.21], [2.09, 5.29, 7.58]]}}, "density": {"method": "The volume that VASP's r²SCAN+rVV10 gave after the learned potential's quench.", "known_error": "It was 4% from the measured density (root mean square) in 45 oxide glasses and dense films.", "g_per_cm3": 4.85}, "thermal_conductivity": {"method": "Calculated by the harmonic theory of Allen and Feldman, in r²SCAN+rVV10 without spin, by our plane-wave PAW DFT code. That relaxed the cell's atoms again at its volume, to 0.003 eV/Å, and found its force constants by perturbation theory, at 500 eV and Γ. They were interpolated to 4×4×4 wavevectors, with the long-ranged forces of the Born charges. A mode's diffusivity sums its couplings to the others by the heat flux, and we gave that sum's delta function a Gaussian's standard deviation of 1.2 meV, which is four spacings of the lower half of the modes. The modes have Bose–Einstein statistics, and the structure is frozen at every temperature. Anharmonicity, the long free paths of sound waves, any electrons' heat and a film's interfaces are left out.", "known_error": "It usually reads low, and it failed its check on films. For about 55 bulk oxide glasses at room temperature, it gave a median 0.8 of the measured value, and 0.65 to 1.1 for eight in ten. About a quarter of those were measured as diffusivities, which we multiplied by our own heat capacities. For 19 oxide and nitride films the median was 0.8 too, but that range was 0.5 to 1.6, and it predicted the changes between one laboratory's films no better than assuming none. In–Zn and In–Ga–Zn oxides read 0.45 to 0.75, and no oxide of Hf or Zr could be checked. Other temperatures are nearly unchecked, and the cold values can be much lower still, as Si₃N₄'s was at 100 K.", "cautions": ["Some of these results are doubtful; see the notes after them."], "at_300_k_w_per_m_k": 0.808, "along_x_y_and_z_at_300_k_w_per_m_k": [0.791, 0.845, 0.789], "by_temperature_w_per_m_k": {"100 K": 0.411, "150 K": 0.565, "200 K": 0.674, "250 K": 0.751, "300 K": 0.808, "400 K": 0.882, "500 K": 0.925, "600 K": 0.952}, "notes_on_the_results": {"cautions": ["In this cell, some interpolated modes away from Γ are imaginary, and are left out."]}}, "dielectric_response": {"method": "Perturbation theory in r²SCAN+rVV10 by our DFT code, on a shifted 2×2×2 mesh, with the ions' part from the harmonic modes at Γ. One soft mode can dominate that part in a cell.", "known_error": "These weren't themselves checked against measurements. In 356 oxide cells both constants were a median 2% above those of a method in VASP, whose static constant erred by about 25% against measured oxides. That one was 1.6 to 1.8 times too high for five of nine films with much La or Zr, and only 0.4 to 0.6 of the four highest measured constants, those of Nb₂O₅, SrTa₂O₆, LaLuO₃ and a bismuth borate.", "electronic_dielectric_constant": 3.75, "static_dielectric_constant": 14.9, "mean_born_charges_e": {"Hf": 5.0, "O": -2.24, "Si": 3.59, "Zr": 4.92}}, "run_times": ["r²SCAN+rVV10 relaxation, perturbation theory with a field and Allen–Feldman sums in our DFT code (99 atoms): 541 s on 16 vCPUs (AMD EPYC)."]}